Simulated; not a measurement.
{"formula": "Cs2RbMgF6", "space_group": "Fm-3m", "property": "electric field gradients and quadrupole couplings", "method": {"name": "r²SCAN", "program": "dft", "known_error": "These runs use the DFT code's usual PAW data, as the ground state did."}, "notes": ["The gradients are for atoms at rest. Vzz is the tensor's principal value of largest size. A coupling is the size of eQVzz/h, for the isotope's tabulated quadrupole moment Q (Stone, IAEA, INDC(NDS)-0833, 2021).", "The gradients are those of the magnetic state, whose order, uneven filling of the orbitals or slight distortion can give a site a gradient or an asymmetry that the structure's symmetry forbids. Where it makes a site's atoms differ, the largest is given. An NQR line leaves out the hyperfine field of that order, which would split it.", "The remaining notes are on the crystal's structure and ground state.", "By the formula's charges, its anions' p bands have holes, which r²SCAN tends to spread too far. A real crystal would probably trap those, on single anions or between two, and so have a wider gap.", "r²SCAN can choose the wrong magnetic order, or give one to a crystal that really has none."], "caution": "The crystal's structure or ground state is in some doubt; see the notes after the results.", "values": {"sites": {"Cs": {"Vzz_1e21_V_per_m2": -1.29, "asymmetry": 0.0, "isotope": "133Cs", "quadrupole_coupling_size_MHz": 0.107, "highest_NQR_line_MHz": 0.023}, "Rb": {"Vzz_1e21_V_per_m2": 0.187, "asymmetry": 0.0, "isotope": "87Rb", "quadrupole_coupling_size_MHz": 0.603, "highest_NQR_line_MHz": 0.301}, "Mg": {"Vzz_1e21_V_per_m2": 0.032, "asymmetry": 0.0, "isotope": "25Mg", "quadrupole_coupling_size_MHz": 0.152, "highest_NQR_line_MHz": 0.046}, "F": {"Vzz_1e21_V_per_m2": 7.8, "asymmetry": 0.2, "Vzz_axis": "along ⟨110⟩"}}}, "structure": {"cell": {"a": 9.276}, "sites": [["Cs", "8c", 0.25, 0.25, 0.25], ["Rb", "4a", 0, 0, 0], ["Mg", "4b", 0.5, 0.5, 0.5], ["F", "24e", 0.2879, 0, 0]], "relaxed_in": "r²SCAN", "starting_structure": "a calculated one from the Alexandria database"}, "ground_state": {"method": "r²SCAN", "program": "dft", "energy_above_hull_meV_per_atom": 67, "magnetic_order": "antiferromagnetic", "kind_of_order_is_decided_in_this_method": false}, "notes_on_the_results": {"notes": ["The remaining notes are on the crystal's structure and ground state.", "The magnetic order is undecided, since the lowest states are too close to rank with confidence.", "In its magnetic order, a distortion strains the crystal by up to 0.7%, which is averaged out in the structure that is given."]}, "run_times": {"this_property": ["r²SCAN single point with electric field gradients (20 atoms, 500 k-points, spin-polarised): 20 s on 16 vCPUs (Intel Xeon).", "r²SCAN single point with electric field gradients on a coarser k-mesh as a check (20 atoms, 256 k-points, spin-polarised): 58 s on 4 vCPUs (Intel Xeon).", "Together these used 9.2 vCPU-minutes."]}}